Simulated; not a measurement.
{"subject": "Diffusion of one Bi adatom at an A step (with a square microfacet) of Zn(0001)", "series": ["Adatoms at an A step (with a square microfacet) of Zn(0001), in which the adatom changes", "Bi adatoms at an A step (with a square microfacet) of metals' close-packed faces, in which the substrate's metal changes"], "substrate": "The cell has Zn₁₀₈ and one adatom, in 7.78 × 18.63 Å at 90°, and is 25.7 Å high. It was cut from the hcp crystal (a = 2.594 Å in r²SCAN+rVV10, and r²SCAN+rVV10's c/a of 1.881), with close-packed rows along x, and its lowest 54 atoms are held. The slab is the vicinal (1 0 -1 8) face, whose straight steps have no kinks and lie only four or five rows apart. The clean slab was relaxed in each semilocal method, also from one random shake, which found nothing lower by over 0.02 eV. No other reconstruction was tried, whatever the real face does.", "method": {"r²SCAN+rVV10": "Plane-wave PAW in the DFT code, with a cutoff of 450 eV (the middle of a smooth one), 4 × 2 k-points shifted off Γ, Gaussian smearing of 0.15 eV extrapolated to zero, and a dipole correction. Sites and saddles were run without spin, unless a test of each found a lower magnetic state. Each site and saddle is converged to 0.03 eV/Å on DFT's own forces, and each saddle's DFT curvature along its path is negative or nearly zero, unless a doubt says otherwise. Forces had an SCF tolerance of 1e-6 eV an atom, which is looser than the default. Each energy had the default, and the program's search for lower electronic states.", "PBEsol": "Converged in the same way at its own lattice constant (+0.1%), with a cutoff of 420 eV. Its points began at r²SCAN+rVV10's, and it had no search of its own for other sites or paths.", "RPBE": "Converged in the same way at its own lattice constant (+3.2%), with a cutoff of 420 eV. Its points began at r²SCAN+rVV10's, and it had no search of its own for other sites or paths.", "search": "The learned potential PET-MAD-S v1.6.0 and then PET-OMAD-S v1.0.0, corrected to this case's 58 r²SCAN+rVV10 points, proposed the structures. From 18 unlike places it found 5 sites and traced 7 paths between sites, and 1 exchange with one surface atom, of which DFT followed the lowest if it came within about 0.6 eV of the hops. Every energy here is DFT's, but which sites a saddle joins, and the stability of each point in other directions, rest on that corrected potential.", "left_out": "The energies have no zero-point or thermal part, and no spin–orbit coupling. The cell is neutral, and the surface has no defects but those named."}, "known_errors": ["Against 5 measured barriers along steps, r²SCAN+rVV10's median error is 35% (0.27 eV), and against 10 measured Ehrlich–Schwoebel barriers it is 0.15 eV (120% of their mean size), with 0.68 eV the worst. PBEsol's are 39% and 136%, and RPBE's 30% and 98%. Always guessing the median measured value would err by 18% and 0.05 eV (44%), so both miss our marks. It was noticed afterwards that one measured descent probably counts from a trap at the step's brink. Counted so, r²SCAN+rVV10's median error falls to 0.10 eV (85%), which still misses. Real steps have kinks, at which descent can be easier. On flat faces, mostly of metals, r²SCAN+rVV10's barriers have a median error of 26% against 87 measurements, which misses our mark of 20%.", "Against 26 measured adsorption energies of metal atoms, nearly all on metals, r²SCAN+rVV10's median error is 26% (0.53 eV; always guessing the measured median gives 15%), and it binds too strongly in 21. That misses our mark of 10%.", "A harder search from other starts, begun on another potential, was made for 7 random cases of this sort (1 slower one had not ended, and may do worse). It changed none of 27 barriers by over 0.03 eV, and 1 more had a value in only one of the searches. Rearranged structures are only met by chance, and it met one over 0.1 eV below the usual search's lowest in none of those cases.", "In 4 random cases at steps, one more layer with a finer k-mesh and more vacuum changed barriers by a mean of 0.02 eV (4% of their mean size) and at most 0.05 eV, and adsorption energies by a mean of 0.01 eV (1% or less of their mean size) and at most 0.01 eV. It changed one case's Ehrlich–Schwoebel barriers by more, from +0.09 to -0.06 eV by a hop, and from -0.07 to -0.16 by exchange. Wider terraces weren't tried. "], "meanings": "An adsorption energy is from the clean slab and the free atom, and is negative where the atom binds. The terrace's hop runs along the step, between the first and second rows behind the edge's own. A barrier for descending counts from the lowest site at the brink, or from the terrace's if the brink has none. An Ehrlich–Schwoebel barrier is the descent's saddle less that of the terrace's hop. In an exchange the adatom takes the place of an atom of the edge, and pushes it out to the step's foot. Exchange on the terrace and along the foot isn't covered, though on some (100) faces it is the terrace's easier move.", "energies_eV": {"barrier for hopping on the terrace": {"r²SCAN+rVV10": 0.099, "PBEsol": 0.096, "RPBE": 0.088}, "barrier for hopping along the step's foot": {"r²SCAN+rVV10": 0.489, "PBEsol": 0.44, "RPBE": 0.44}, "barrier for descending by a hop": {"r²SCAN+rVV10": 0.054, "PBEsol": 0.036, "RPBE": 0.046}, "Ehrlich–Schwoebel barrier, by a hop": {"r²SCAN+rVV10": -0.045, "PBEsol": -0.059, "RPBE": -0.042}, "barrier for descending by exchange": {"r²SCAN+rVV10": 0.054, "PBEsol": 0.036, "RPBE": 0.046}, "Ehrlich–Schwoebel barrier, by exchange": {"r²SCAN+rVV10": -0.045, "PBEsol": -0.059, "RPBE": -0.042}, "energy at the step's foot, from the terrace": {"r²SCAN+rVV10": -1.136, "PBEsol": -1.058, "RPBE": -0.837}, "adsorption energy at the step's foot": {"r²SCAN+rVV10": -3.086, "PBEsol": -3.372, "RPBE": -2.459}}, "agreement_between_methods": ["The barrier for hopping along the step's foot spans 0.049 eV among these 3 methods, or 11% of their mean size.", "The adsorption energy at the step's foot spans 0.913 eV among these 3 methods, or 31% of their mean size.", "Of descent by a hop and descent by exchange, the two lie within 0.02 eV in r²SCAN+rVV10, PBEsol and RPBE.", "They agree on the sign of each energy that more than one of them gives."], "rates_per_second": {"about": "At 25, 100, 250 and 400 °C, for crossing one copy of that saddle from the site that its barrier counts from, by transition-state theory with no tunnelling or recrossing. Every method takes r²SCAN+rVV10's prefactors, which treat the adatom alone, on a held slab, as a quantum harmonic oscillator. The prefactors haven't been checked against measurements, and an error of 0.1 eV in a barrier changes a rate 49-fold at 25 °C and 5.6-fold at 400 °C.", "hopping on the terrace": {"prefactor": "1.4e12, 1.4e12, 1.4e12, 1.4e12 (from vibrations of 1.3, 1.7 and 3.2 THz at the site, and 1.7 and 3.2 THz across the saddle)", "note": "The barrier is under 3 kT from 100 °C in PBEsol and RPBE, and from 250 °C in r²SCAN+rVV10. The motion is then no longer by separate hops, and the rate is only a scale.", "r²SCAN+rVV10": "2.9e10, 6.2e10, 1.5e11, 2.5e11", "PBEsol": "3.2e10, 6.8e10, 1.6e11, 2.6e11", "RPBE": "4.4e10, 8.8e10, 1.9e11, 3.0e11", "fastest_over_slowest": "1.5, 1.4, 1.3, 1.2"}, "hopping along the step's foot": {"prefactor": "1.9e12, 1.9e12, 1.9e12, 1.9e12 (from vibrations of 1.7, 2.1 and 2.9 THz at the site, and 2.1 and 2.6 THz across the saddle)", "r²SCAN+rVV10": "1.0e4, 4.8e5, 3.7e7, 4.2e8", "PBEsol": "7.0e4, 2.2e6, 1.1e8, 9.7e8", "RPBE": "7.0e4, 2.2e6, 1.1e8, 9.7e8", "fastest_over_slowest": "6.7, 4.6, 3, 2.3"}, "descending by a hop": {"prefactor": "1.4e12, 1.4e12, 1.4e12, 1.4e12 (from vibrations of 1.3, 1.7 and 3.2 THz at the site, and 1.6 and 3.2 THz across the saddle)", "note": "The barrier is under 3 kT from 25 °C in r²SCAN+rVV10, PBEsol and RPBE. The motion is then no longer by separate hops, and the rate is only a scale.", "r²SCAN+rVV10": "1.7e11, 2.6e11, 4.2e11, 5.5e11", "PBEsol": "3.5e11, 4.6e11, 6.3e11, 7.5e11", "RPBE": "2.3e11, 3.4e11, 5.1e11, 6.3e11", "fastest_over_slowest": "2, 1.8, 1.5, 1.4"}, "descending by exchange": {"prefactor": "1.4e12, 1.4e12, 1.4e12, 1.4e12 (from vibrations of 1.3, 1.7 and 3.2 THz at the site, and 1.6 and 3.2 THz across the saddle)", "note": "The barrier is under 3 kT from 25 °C in r²SCAN+rVV10, PBEsol and RPBE. The motion is then no longer by separate hops, and the rate is only a scale.", "r²SCAN+rVV10": "1.7e11, 2.6e11, 4.2e11, 5.5e11", "PBEsol": "3.5e11, 4.6e11, 6.3e11, 7.5e11", "RPBE": "2.3e11, 3.4e11, 5.1e11, 6.3e11", "fastest_over_slowest": "2, 1.8, 1.5, 1.4"}}, "sites_and_saddles_in_r²SCAN+rVV10": {"terrace site": {"nearest_neighbours_A": "1 Zn at 2.69, 1 Zn at 2.71, 1 Zn at 2.77, 1 Zn at 3.04", "distance_beyond_the_edge's_row_A": -3.04, "height_over_the_edge's_row_A": 2.37, "most_displaced_atom_of_the_slab": "Zn, by 0.35 Å", "adatom's_Bader_charge_e": -0.1, "adatom's_Hirshfeld_moment_muB": 0.0, "change_in_the_work_function_eV": -0.03, "atoms_around_the_adatom_A": "Bi 0.00 0.00 0.00; Zn -0.92 1.67 -1.89; Zn 0.58 -0.77 -2.53; Zn 1.81 1.43 -1.55; Zn -2.04 -0.72 -2.14; Zn 3.15 -0.70 -2.32; Zn 0.47 3.73 -1.33; Zn -3.45 1.49 -1.82; Zn -0.78 -2.84 -2.98"}, "saddle on the terrace": {"energy_over_the_terrace_site_eV": 0.099, "nearest_neighbours_A": "1 Zn at 2.65, 2 Zn at 2.78", "distance_beyond_the_edge's_row_A": -2.93, "height_over_the_edge's_row_A": 2.33, "most_displaced_atom_of_the_slab": "Zn, by 0.52 Å", "adatom's_Bader_charge_e": -0.09, "adatom's_Hirshfeld_moment_muB": 0.0, "change_in_the_work_function_eV": -0.05, "adatom's_rough_share_of_the_motion_along_the_path": 0.62, "atoms_around_the_adatom_A": "Bi 0.00 0.00 0.00; Zn 0.00 1.63 -2.09; Zn 1.33 -0.93 -2.25; Zn -1.34 -0.93 -2.25; Zn 2.57 1.28 -1.61; Zn -2.57 1.28 -1.61; Zn 1.34 3.66 -1.33; Zn -1.34 3.66 -1.33"}, "saddle of the descent by a hop": {"energy_over_the_terrace_site_eV": 0.054, "nearest_neighbours_A": "2 Zn at 2.69, 1 Zn at 2.79, 1 Zn at 3.10", "distance_beyond_the_edge's_row_A": -1.74, "height_over_the_edge's_row_A": 2.26, "most_displaced_atom_of_the_slab": "Zn, by 0.35 Å", "adatom's_Bader_charge_e": -0.07, "adatom's_Hirshfeld_moment_muB": 0.0, "change_in_the_work_function_eV": -0.06, "adatom's_rough_share_of_the_motion_along_the_path": 0.69, "atoms_around_the_adatom_A": "Bi 0.00 0.00 0.00; Zn -1.40 0.19 -2.29; Zn 1.41 0.19 -2.28; Zn 0.01 2.38 -1.46; Zn 0.00 -2.04 -2.33; Zn -2.62 2.42 -1.64; Zn 2.64 2.42 -1.64; Zn -2.61 -2.01 -2.57; Zn 2.61 -2.01 -2.57"}, "site at the step's foot": {"energy_over_the_terrace_site_eV": -1.136, "nearest_neighbours_A": "2 Zn at 2.76, 1 Zn at 2.91, 1 Zn at 2.93, 1 Zn at 2.94", "distance_beyond_the_edge's_row_A": 2.49, "height_over_the_edge's_row_A": 0.44, "most_displaced_atom_of_the_slab": "Zn, by 0.17 Å", "adatom's_Bader_charge_e": -0.12, "adatom's_Hirshfeld_moment_muB": 0.0, "change_in_the_work_function_eV": -0.04, "atoms_around_the_adatom_A": "Bi 0.00 0.00 0.00; Zn -1.35 -2.21 -0.94; Zn 1.35 -2.21 -0.94; Zn 0.00 2.09 -2.03; Zn -1.34 -0.09 -2.61; Zn 1.35 -0.09 -2.61; Zn -2.61 2.10 -2.16; Zn 2.61 2.10 -2.16; Zn 0.00 -2.26 -3.35"}, "saddle along the step's foot": {"energy_over_the_terrace_site_eV": -0.647, "nearest_neighbours_A": "1 Zn at 2.73, 1 Zn at 2.84, 2 Zn at 2.89", "distance_beyond_the_edge's_row_A": 2.83, "height_over_the_edge's_row_A": 0.27, "most_displaced_atom_of_the_slab": "Zn, by 0.36 Å", "adatom's_Bader_charge_e": -0.1, "adatom's_Hirshfeld_moment_muB": 0.0, "change_in_the_work_function_eV": -0.06, "adatom's_rough_share_of_the_motion_along_the_path": 0.9, "atoms_around_the_adatom_A": "Bi 0.00 0.00 0.00; Zn 0.00 -2.59 -0.89; Zn 0.00 -0.45 -2.80; Zn -1.33 1.70 -1.92; Zn 1.33 1.70 -1.92; Zn -2.60 -0.44 -2.55; Zn 2.60 -0.44 -2.56; Zn -2.59 -2.62 -0.96; Zn 2.60 -2.61 -0.96; Zn 0.00 3.88 -1.50"}}, "clean_surface": {"work_function_eV": {"r²SCAN+rVV10": 4.3, "PBEsol": 4.27, "RPBE": 3.96}}, "free_atom": {"moment_muB": {"r²SCAN+rVV10": 3.0, "PBEsol": 3.0, "RPBE": 3.0}}, "run_times": ["r²SCAN+rVV10 relaxation of a bulk metal in the DFT code (2 atoms): 10 s on 8 vCPUs (AMD EPYC).", "r²SCAN+rVV10 relaxation of a clean slab (108 atoms): 30 s on one H100.", "search for sites and paths on the learned potential PET-MAD-S v1.6.0 (109 atoms): 555 s on 8 vCPUs (AMD EPYC).", "r²SCAN+rVV10 single points that steer the search in the DFT code, 8 runs (109 atoms): 10 to 21 s each on one H100.", "search for sites and paths on the learned potential PET-OMAD-S v1.0.0, corrected to the DFT points so far, 5 runs (109 atoms): 243 to 599 s each on 8 vCPUs (AMD EPYC, Intel Xeon).", "r²SCAN+rVV10 points that settle a minimum, and its search for lower states, in the DFT code, 4 runs (109 atoms): 30 to 34 s each on one H100.", "r²SCAN+rVV10 points that settle a saddle, and its search for lower states, in the DFT code, 7 runs (109 atoms): 38 to 56 s each on one H100.", "r²SCAN+rVV10 single point of a clean slab, with the search for lower states, in the DFT code (108 atoms): 27 s on one H100.", "r²SCAN+rVV10 states of a free atom in the DFT code (1 atoms): 44 s on 8 vCPUs (AMD EPYC).", "r²SCAN+rVV10 single points for the adatom's vibrations in the DFT code, 5 runs (109 atoms): 24 to 41 s each on one H100.", "PBEsol relaxation of a bulk metal in the DFT code (2 atoms): 8 s on 8 vCPUs (AMD EPYC).", "PBEsol relaxation of a clean slab, 2 runs (108 atoms): 9 to 20 s each on one H100.", "PBEsol single point of a clean slab, with the search for lower states, in the DFT code (108 atoms): 20 s on one H100.", "PBEsol states of a free atom in the DFT code (1 atoms): 13 s on 8 vCPUs (AMD EPYC).", "PBEsol points that settle a saddle, and its search for lower states, in the DFT code, 5 runs (109 atoms): 29 to 38 s each on one H100.", "PBEsol points that settle a minimum, and its search for lower states, in the DFT code, 2 runs (109 atoms): 26 to 27 s each on one H100.", "RPBE relaxation of a bulk metal in the DFT code (2 atoms): 8 s on 8 vCPUs (AMD EPYC).", "RPBE relaxation of a clean slab, 2 runs (108 atoms): 11 to 21 s each on one H100.", "RPBE single point of a clean slab, with the search for lower states, in the DFT code (108 atoms): 20 s on one H100.", "RPBE states of a free atom in the DFT code (1 atoms): 14 s on 8 vCPUs (AMD EPYC).", "RPBE points that settle a saddle, and its search for lower states, in the DFT code, 5 runs (109 atoms): 36 to 89 s each on one H100.", "RPBE points that settle a minimum, and its search for lower states, in the DFT code, 2 runs (109 atoms): 27 to 34 s each on one H100."]}